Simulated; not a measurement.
{"formula": "La6SbO12", "space_group": "R-3", "property": "surface energy and work function", "of": {"face": "(2 1 -3 4)", "termination": "2 O, with La6SbO8 at 0.35 Å beneath it as cut"}, "method": {"name": "r²SCAN on a slab", "program": "dft", "known_error": "In our r²SCAN tests on four faces of Fe and Ni, work functions were 0.25 to 1.0 eV too low, and Fe's mean surface energy matched measurement; other magnets' are untested."}, "notes": ["The slab was started in the crystal's magnetic order, and no other was tried at the face.", "The surface stress is rough: in our test on one face of a metal, it went from 0.8 to 1.9 N/m with the mesh and the thickness.", "The cut breaks 14.3 La–O (2.34 to 2.69 Å) and 1.3 Sb–O (2.03 Å) bonds per nm², for the two new faces together.", "The slab is bare and stoichiometric. A learned potential (PET-OMat) chose its cut and starting positions, from which r²SCAN relaxed it. A reconstruction may have been missed, and no other thickness was tried.", "The values leave out spin–orbit coupling.", "The remaining notes are on the crystal's structure and ground state.", "r²SCAN can give a metal moments that are too large, or that the real one lacks, and can choose the wrong order."], "caution": "The crystal's structure or ground state is in some doubt; see the notes after the results.", "structure": {"cell": {"a": 10.362, "c": 9.907}, "sites": [["La", "18f", 0.051, 0.2581, 0.6534], ["Sb", "3a", 0, 0, 0], ["O", "18f", 0.0383, 0.2275, 0.4043], ["O", "18f", 0.0419, 0.1835, 0.8929]], "relaxed_in": "r²SCAN", "starting_structure": "a calculated one from the Alexandria database", "slab": {"atoms": 114, "thickness_A": 12.0, "surface_cell": {"a": 6.83, "b": 22.56, "gamma": 84.8}}}, "values": {"surface_energy_J_per_m2": 0.88, "work_function_eV": 4.88, "tensile_surface_stress_averaged_over_directions_N_per_m": 0.6, "outer_atoms_move_out_from_slab_middle_A": {"O": -0.16}}, "ground_state": {"method": "r²SCAN", "program": "dft", "energy_above_hull_meV_per_atom": 49, "magnetic_order": "ferromagnetic"}, "notes_on_the_results": {"notes": ["The slab has a gap of 0.12 eV, at whose middle the Fermi level is taken.", "The remaining notes are on the crystal's structure and ground state.", "The ground state's Fermi level lies less than 0.1 eV below a gap of about 4.1 eV, with 1 hole between them for every 19 atoms. The crystal's carriers and moments are those of holes in its anions' p bands. A functional without exact exchange spreads such holes too far, and so can a hybrid on the same symmetric structure. A real crystal would probably trap them, on single anions or in bonds between two, and not be a magnetic metal."]}, "run_times": {"this_property": ["The learned potential PET-OMat, first guess at the structure, which DFT may not use (19 atoms): 10 s on 4 vCPUs (Intel Xeon).", "The learned potential PET-OMat, screening and relaxations of candidate slabs, 5 runs: from 10 s (at most 96 atoms) to 5.8 min (at most 96 atoms, 13 faces) on 16 vCPUs (AMD EPYC), summing to 16 min.", "r²SCAN relaxation in a fixed cell, 3 runs (spin-polarised, cell with vacuum): from 2.3 min (38 atoms, 36 k-points, 8 steps) to 11 min (114 atoms, 12 k-points, 8 steps) on 16 vCPUs (AMD EPYC), summing to 20 min.", "r²SCAN single point, 6 runs (spin-polarised): from 94 s (19 atoms, 640 k-points) to 6.8 min (114 atoms, 24 k-points, cell with vacuum) on 16 vCPUs (AMD EPYC), summing to 19 min.", "r²SCAN single point with band energies, 3 runs (spin-polarised, cell with vacuum): from 2.3 min (38 atoms, 64 k-points, bands at 20 k-points) to 10 min (114 atoms, 24 k-points, bands at 11 k-points) on 16 vCPUs (AMD EPYC), summing to 18 min.", "Together these used 19 vCPU-hours.", "These runs were for 3 cuts of its faces together."]}}